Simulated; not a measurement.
{"formula": "Ag3AsS3", "space_group": "R3c", "property": "Seebeck coefficient against doping and temperature", "of": {"carriers": "electrons"}, "method": {"name": "Boltzmann equation at a constant relaxation time, on r²SCAN's bands with spin–orbit coupling", "program": "The DFT code and BoltzTraP2 26.3.1", "known_error": "In our only tests with gaps over 1 eV in r²SCAN, on three oxides and TiCoSb, whose gaps reach 2.2 eV, it fell short of all 14 measured coefficients, typically by a third."}, "notes": ["BoltzTraP2 interpolated the bands from 130 k-points that symmetry leaves distinct, and misses further points near the edges by about 4 meV.", "Each mass is that of one parabolic band with as many electrons and the same conductivity or Seebeck coefficient.", "The values without an axis are for grains of all orientations side by side.", "While one sign of carrier conducts, the coefficient depends on how the relaxation time changes with energy, and not on its length. The second set of values has scattering in proportion to the density of states, which in doped crystals missed measurements by more, nearly always falling short, and sometimes had the wrong sign.", "Doping only moves the Fermi level in the static crystal's bands, which is crude at 10²¹ per cm³. Phonon drag and polarons are left out, and whether the crystal can be so doped or so heated isn't calculated.", "The remaining notes are on the crystal's structure and ground state.", "r²SCAN puts Cu's and Ag's filled d levels too high, so such a compound's gap is typically 0.6 to 1.1 eV too narrow, and can close."], "caution": "The crystal's structure or ground state is in some doubt; see the notes after the results.", "values": {"net_doping_per_cm3": [1e+18, 1e+19, 1e+20, 1e+21], "seebeck_coefficient_microvolt_per_K": {"300 K": [-524, -329, -161, -57], "600 K": [-642, -444, -255, -96], "900 K": [-698, -501, -306, -126]}, "seebeck_coefficient_with_scattering_by_density_of_states_microvolt_per_K": {"300 K": [-446, -252, -88, -16], "600 K": [-551, -354, -168, -44], "900 K": [-612, -419, -227, -72]}, "seebeck_coefficient_by_axis_microvolt_per_K": {"a": {"300 K": [-523, -328, -160, -50], "600 K": [-636, -439, -248, -83], "900 K": [-687, -491, -295, -112]}, "c": {"300 K": [-525, -331, -163, -72], "600 K": [-655, -458, -270, -119], "900 K": [-720, -522, -328, -150]}}, "conductivity_over_relaxation_time_1e18_per_ohm_m_s": {"300 K": [0.054, 0.54, 5.2, 40], "600 K": [0.047, 0.46, 4.5, 35], "900 K": [0.039, 0.38, 3.8, 31]}, "conductivity_over_relaxation_time_by_axis_1e18_per_ohm_m_s": {"a": {"300 K": [0.057, 0.57, 5.5, 41], "600 K": [0.049, 0.48, 4.7, 34], "900 K": [0.039, 0.39, 3.7, 29]}, "c": {"300 K": [0.047, 0.47, 4.6, 38], "600 K": [0.043, 0.43, 4.2, 37], "900 K": [0.038, 0.38, 3.8, 34]}}, "undoped_seebeck_coefficient_microvolt_per_K": {"900 K": 7}, "undoped_seebeck_coefficient_with_scattering_by_density_of_states_microvolt_per_K": {"900 K": 537}, "undoped_seebeck_coefficient_by_axis_microvolt_per_K": {"a": {"900 K": 113}, "c": {"900 K": -318}}, "undoped_conductivity_over_relaxation_time_1e18_per_ohm_m_s": {"900 K": 0.0021}, "undoped_conductivity_over_relaxation_time_by_axis_1e18_per_ohm_m_s": {"a": {"900 K": 0.0023}, "c": {"900 K": 0.0015}}, "undoped_carriers_of_each_sign_per_cm3": {"900 K": 2.5e+16}, "fermi_level_above_the_conduction_band_bottom_eV": {"300 K": [-0.09, -0.03, 0.05, 0.2], "600 K": [-0.25, -0.13, 0.0, 0.18], "900 K": [-0.43, -0.26, -0.07, 0.16]}, "conductivity_mass_in_electron_masses": {"300 K": [0.52, 0.52, 0.54, 0.71], "600 K": [0.61, 0.61, 0.63, 0.8], "900 K": [0.73, 0.73, 0.75, 0.92]}, "seebeck_mass_in_electron_masses": {"300 K": [1.3, 1.3, 1.5, 1.9], "600 K": [1.6, 1.6, 1.6, 1.7], "900 K": [1.6, 1.6, 1.7, 1.6]}, "highest_power_factor_over_relaxation_time_1e10_W_per_m_K2_s": {"300 K": 17, "600 K": 40, "900 K": 54}, "doping_at_that_power_factor_per_cm3": {"300 K": 4e+20, "600 K": 4e+20, "900 K": 5e+20}, "seebeck_coefficient_at_that_power_factor_microvolt_per_K": {"300 K": -89, "600 K": -150, "900 K": -172}, "with_a_coefficient_of_at_least_100_microvolt_per_K": {"highest_power_factor_over_relaxation_time_1e10_W_per_m_K2_s": {"300 K": 16}, "doping_at_that_power_factor_per_cm3": {"300 K": 3e+20}, "seebeck_coefficient_at_that_power_factor_microvolt_per_K": {"300 K": -101}}, "gap_of_these_bands_eV": 1.33}, "structure": {"cell": {"a": 10.733, "c": 9.138}, "sites": [["Ag", "18b", -0.0374, 0.3757, 0], ["As", "6a", 0, 0, 0.3829], ["S", "18b", 0.1159, 0.2155, 0.5026]], "relaxed_in": "r²SCAN", "starting_structure": "a calculated one from the Materials Project"}, "ground_state": {"method": "r²SCAN", "program": "dft", "energy_above_hull_meV_per_atom": 0, "magnetic_order": "none"}, "notes_on_the_results": {"notes": ["The bands have a gap of 1.33 eV, against a gap of 1.34 eV without spin–orbit coupling.", "Within 0.3 eV of their bottom, the conduction bands have minima at the zone-boundary point k = (0.5, 0.5, 0) (3 valleys), at a point near k = (0, 0, 0.65) (2 valleys, 0.06 eV higher), at a point near k = (0.47, 0.02, 0.1) (6 valleys, in one spin–orbit branch, 0.13 eV higher) and at a point near k = (0.47, 0.02, 0.1) (6 valleys, in one spin–orbit branch, 0.17 eV higher). Here k is in the reciprocal axes of the conventional cell. Valleys with a barrier of under 15 meV between them count as one. Where the coupling parts the spins, a valley that is named for a point may lie beside it.", "The undoped values hang on the gap, and the coefficient above all on the assumption that electrons and holes have the same relaxation time. At 900 K they hold only for a perfect crystal, since a real one's defects can outnumber so few carriers. At 300 and 600 K the gap is too wide for the sums to give them.", "The highest power factor is sought among the dopings of 10¹⁷ to 10²¹ per cm³ that give the coefficient the carriers' own sign, and leave the Fermi level within 0.5 eV of the gap. At 300 K its coefficient is under 100 μV/K in size, so the carriers' own conduction of heat would leave a poor thermoelectric.", "The remaining notes are on the crystal's structure and ground state.", "The crystal's relaxation moved far from the starting structure."]}, "run_times": {"this_property": ["r²SCAN+SOC single point with band energies, 3 runs (14 atoms, 54 k-points): from 26 s (bands at 24 k-points) to 67 s (bands at 101 k-points) on 16 vCPUs (AMD EPYC), summing to 2.1 min.", "BoltzTraP2, band interpolation and Boltzmann transport (14 atoms, 20 bands, 130 irreducible k-points): 4 s on 4 vCPUs (AMD EPYC).", "BoltzTraP2, band interpolation and search for valleys (14 atoms, 20 bands, 130 irreducible k-points): 2 s on 4 vCPUs (AMD EPYC).", "Together these used 35 vCPU-minutes."]}}